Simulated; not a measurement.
{"formula": "LaMgFe2Al7", "space_group": "Pbam", "property": "surface energy and work function", "of": {"face": "(0 1 0)", "termination": "Al, with LaAl2 at 0.95 Å beneath it as cut"}, "method": {"name": "r²SCAN on a slab", "program": "dft", "known_error": "In our r²SCAN tests on four faces of Fe and Ni, work functions were 0.25 to 1.0 eV too low, and Fe's mean surface energy matched measurement; other magnets' are untested."}, "notes": ["The slab was started in the crystal's magnetic order, and no other was tried at the face.", "The surface stress is rough: in our test on one face of a metal, it went from 0.8 to 1.9 N/m with the mesh and the thickness.", "The moments are sizes, for each element's outermost atoms, however deep those lie. Each is within a sphere whose radius is about 0.4 of its atom's shortest bond, so a change in that bond at the face changes the value by that alone.", "The cut breaks 23.0 Al–Al (2.83 to 3.12 Å), 19.2 La–Al (3.23 to 3.44 Å) and 3.8 Fe–Al (2.33 Å) bonds per nm², for the two new faces together.", "The slab is bare and stoichiometric. A learned potential (PET-OMat) chose its cut and starting positions, from which r²SCAN relaxed it. A reconstruction may have been missed, and no other thickness was tried.", "The remaining notes are on the crystal's structure and ground state.", "r²SCAN puts the magnetic metals Cr, Fe and Co too low in energy beside many of their compounds, so one that has been made can seem unstable, most of all where that element is among its competing phases.", "r²SCAN can give a metal moments that are too large, or that the real one lacks, and can choose the wrong order."], "structure": {"cell": {"a": 12.929, "b": 14.544, "c": 4.029}, "sites": [["La", "4g", 0.163, 0.1812, 0], ["Mg", "4g", 0.171, 0.4512, 0], ["Fe", "4g", 0.0319, 0.5886, 0], ["Fe", "4g", 0.1366, 0.8971, 0], ["Al", "2a", 0, 0, 0], ["Al", "2d", 0, 0.5, 0.5], ["Al", "4g", 0.0889, 0.7429, 0], ["Al", "4h", 0.0215, 0.866, 0.5], ["Al", "4h", 0.0496, 0.3229, 0.5], ["Al", "4h", 0.1549, 0.619, 0.5], ["Al", "4h", 0.1621, 0.0038, 0.5], ["Al", "4h", 0.2242, 0.8245, 0.5]], "relaxed_in": "r²SCAN", "starting_structure": "a calculated one from the Materials Project", "slab": {"atoms": 88, "thickness_A": 14.5, "surface_cell": {"a": 8.06, "b": 12.93, "gamma": 90.0}}}, "values": {"surface_energy_J_per_m2": 1.52, "work_function_eV": 4.09, "tensile_surface_stress_averaged_over_directions_N_per_m": 0.6, "outer_atoms_move_out_from_slab_middle_A": {"Al": -0.04}, "moment_within_spheres_of_topmost_atoms_μB": {"Fe": 2.23}, "their_moment_within_spheres_in_the_crystal_μB": {"Fe": 1.34}}, "ground_state": {"method": "r²SCAN", "program": "dft", "energy_above_hull_meV_per_atom": 10, "magnetic_order": "antiferromagnetic"}, "notes_on_the_results": {"notes": ["Another cut of this face gives 1.6 J/m²."]}, "run_times": {"this_property": ["The learned potential PET-OMat, first guess at the structure, which DFT may not use (88 atoms): 14 s on 4 vCPUs (AMD EPYC).", "The learned potential PET-OMat, screening and relaxations of candidate slabs, 5 runs: from 8 s (at most 96 atoms) to 3.7 min (at most 200 atoms, 4 faces) on 16 vCPUs, summing to 9.0 min.", "r²SCAN relaxation in a fixed cell, 3 runs (88 atoms, 15 k-points, spin-polarised, cell with vacuum): from 2.1 min (5 steps) to 3.0 min (6 steps) on 16 vCPUs (AMD EPYC), summing to 7.8 min.", "r²SCAN relaxation in a fixed cell, 2 runs (176 atoms, 10 k-points, spin-polarised, cell with vacuum): 6.4 min (5 steps) and 8.1 min (6 steps) on 32 vCPUs (AMD EPYC).", "r²SCAN single point, 6 runs (88 atoms, spin-polarised): from 2.7 min (175 k-points) to 4.2 min (168 k-points) on 16 vCPUs (AMD EPYC), summing to 21 min.", "r²SCAN single point, 2 runs (176 atoms, 21 k-points, spin-polarised, cell with vacuum): 6.8 to 11 min each on 32 vCPUs (AMD EPYC).", "Together these used 27 vCPU-hours.", "These runs were for 5 cuts of its faces together."]}}